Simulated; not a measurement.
{"formula": "Ca4As2Se", "space_group": "Fd-3m", "property": "Bader charges", "method": {"name": "r²SCAN+rVV10, with Bader's analysis of the density", "program": "our DFT code", "known_error": "In our tests on over 100 crystals, our DFT code's and VASP's mean charges of an element differed by 0.01 e in the median, and by about 0.3 e at most, in perchlorates, where our DFT code's match a calculation with all the electrons."}, "notes": ["A Bader charge is not an oxidation state: in a salt it's usually smaller, and in an alloy it also counts how the atoms share the space.", "Our own script averages the atoms' charges, and gives any maximum of the density on a bond between two like atoms of a non-metal or metalloid to those atoms.", "The remaining notes are on the crystal's structure and ground state.", "The gap in r²SCAN+rVV10 is typically 20 to 30% too narrow, by our tests."], "values": {"mean_charges_e": {"Ca": 1.44, "As": -2.1, "Se": -1.58}, "mean_basin_volumes_Å3": {"Ca": 16.7, "As": 50.2, "Se": 59.9}}, "structure": {"origin_choice": 2, "cell": {"a": 12.198}, "sites": [["Ca", "32e", 0.2368, 0.2368, 0.2368], ["As", "16c", 0, 0, 0], ["Se", "8b", 0.375, 0.375, 0.375]], "relaxed_in": "r²SCAN+rVV10", "starting_structure": "a calculated one from the Alexandria database"}, "ground_state": {"method": "r²SCAN+rVV10", "program": "our DFT code", "energy_above_hull_meV_per_atom": 128, "magnetic_order": "none"}, "run_times": {"this_property": ["Our DFT code, r²SCAN+rVV10 single point with Bader charges (14 atoms, 5×5×5 k-mesh): 30 s on 4 vCPUs (AMD EPYC)."]}}